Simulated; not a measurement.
{"formula": "BaPd2Al", "space_group": "R-3m", "property": "Bader charges", "method": {"name": "r²SCAN, with Bader's analysis of the density", "program": "our DFT code", "known_error": "In our tests on over 100 crystals, our DFT code's and VASP's mean charges of an element differed by 0.01 e in the median, and by about 0.3 e at most, in perchlorates, where our DFT code's match a calculation with all the electrons."}, "notes": ["A Bader charge is not an oxidation state: in a salt it's usually smaller, and in an alloy it also counts how the atoms share the space.", "Our own script averages the atoms' charges, and gives any maximum of the density on a bond between two like atoms of a non-metal or metalloid to those atoms.", "Electrons between the atoms, as in an electride, count as an atom's unless the density has a maximum there."], "structure": {"cell": {"a": 4.387, "c": 17.127}, "sites": [["Ba", "3a", 0, 0, 0], ["Pd", "6c", 0, 0, 0.1976], ["Al", "3b", 0, 0, 0.5]], "relaxed_in": "r²SCAN", "starting_structure": "a calculated one from the Alexandria database"}, "values": {"mean_charges_e": {"Ba": 1.24, "Pd": -1.33, "Al": 1.42}, "mean_basin_volumes_Å3": {"Ba": 28.6, "Pd": 27.2, "Al": 12.2}}, "ground_state": {"method": "r²SCAN", "program": "our DFT code", "energy_above_hull_meV_per_atom": 20, "magnetic_order": "none"}, "notes_on_the_results": {"notes": ["The remaining notes are on the crystal's structure and ground state.", "The crystal lies 20 meV per atom above another structure of this formula, one from OQMD in space group Pmmn."]}, "run_times": {"this_property": ["Our DFT code, r²SCAN single point with Bader charges (4 atoms, 2,560 k-points): 19 s on 4 vCPUs (AMD EPYC)."]}}